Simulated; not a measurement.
{"formula": "YZrRhIr", "space_group": "P4mm", "property": "relaxed structure and formation energy", "method": {"name": "r²SCAN", "program": "our DFT code", "known_error": "On alloys and other crystals with few anions or none in our tests, it missed measured formation enthalpies by 0.05 eV per atom and volumes by 1.5% on average. Its competing phases and elements may have used any of our builds. Put on one zero, their energies agreed within 0.13 meV per atom in nine of ten, but about one magnetic run in fifty ended in another state."}, "notes": ["A learned potential took the relaxation's first steps, and DFT finished it. No distortion of lower symmetry was looked for, except any that an order of spins or orbitals brings, so the crystal may be unstable against one.", "The values with spin–orbit coupling rest on a further run, with no atom moved. All the others leave it out. In our tests on six compounds, our DFT code and VASP differed by 0.01 eV per atom on average in the coupling's effect on the formation energy.", "The hull is built from a list of measured and predicted phases of these elements, in the same method. Most of those were relaxed by a learned potential and then loosely by DFT, which in a few left the potential's cell as it was.", "In our tests the cohesive energies of 22 transition metals missed by 0.4 eV per atom on average, and a compound carries its elements' errors in proportion.", "The states at the Fermi level are averaged over about 0.1 eV.", "The formation energy is relative to hcp Y (ferromagnetic in r²SCAN, unlike the real metal; the moments lower that metal by about 40 meV per Y atom), ω-Zr (lower in r²SCAN than its usual form), fcc Rh and fcc Ir.", "Our list of phases has no other structure of this formula, so none was compared."], "structure": {"cell": {"a": 3.289, "c": 7.012}, "sites": [["Y", "1a", 0, 0, 0], ["Zr", "1a", 0, 0, 0.4982], ["Rh", "1b", 0.5, 0.5, 0.7208], ["Ir", "1b", 0.5, 0.5, 0.2744]], "relaxed_in": "r²SCAN", "before_relaxation": {"source": "a calculated one from the Alexandria database", "space_group": "P4mm", "cell": {"a": 3.353, "c": 6.873}, "sites": [["Y", "1a", 0, 0, 0], ["Zr", "1a", 0, 0, 0.4961], ["Rh", "1b", 0.5, 0.5, 0.7248], ["Ir", "1b", 0.5, 0.5, 0.2722]]}}, "values": {"formation_energy_eV_per_atom": -0.88, "energy_above_hull_meV_per_atom": 47, "cohesive_energy_eV_per_atom": 6.47, "band_gap_eV": 0.0, "states_at_fermi_level_per_eV_per_atom": 0.71, "unenhanced_sommerfeld_coefficient_mJ_per_K2_per_mol_of_atoms": 1.68, "density_g_per_cm3": 10.41, "volume_Å3_per_atom": 18.96, "magnetic_order": "none", "formation_energy_with_spin_orbit_eV_per_atom": -0.87, "band_gap_with_spin_orbit_eV": 0.0, "states_at_fermi_level_with_spin_orbit_per_eV_per_atom": 0.73, "dimensions_of_bonding": 3, "is_polar": true, "nearest_neighbours_Å": {"Zr–Rh": 2.8, "Zr–Ir": 2.81, "Y–Ir": 3.02}, "neighbours": {"Y": "4 Ir at 3.02 Å, 4 Rh at 3.04 Å, 4 Y at 3.29 Å and 2 Zr at 3.49 and 3.52 Å", "Zr": "4 Rh at 2.80 Å, 4 Ir at 2.81 Å, 4 Zr at 3.29 Å and 2 Y at 3.49 and 3.52 Å", "Rh": "4 Zr at 2.80 Å, 4 Y at 3.04 Å, 1 Ir at 3.13 Å and 4 Rh at 3.29 Å", "Ir": "4 Zr at 2.81 Å, 4 Y at 3.02 Å, 1 Rh at 3.13 Å and 4 Ir at 3.29 Å"}, "lowest_mixture_of_other_formulas": [{"formula": "Y3Rh2Ir", "space_group": "P-3m1", "share_of_atoms": 0.5, "formation_energy_eV_per_atom": -0.886, "structure_is_from": "Alexandria"}, {"formula": "Zr3RhIr2", "space_group": "Immm", "share_of_atoms": 0.5, "formation_energy_eV_per_atom": -0.968, "structure_is_by_analogy": true}], "energy_above_that_mixture_meV_per_atom": 47}, "notes_on_the_results": {"notes": ["No lower state came from starting with parallel or opposed spins."]}, "run_times": {"relaxation_and_ground_state": ["The learned potential PET-MAD, first guess at the structure, which DFT may not use (4 atoms): 14 s on 4 vCPUs (AMD EPYC).", "Our DFT code, r²SCAN single point, 11 runs: from 7 s (4 atoms, 512 k-points, light settings) to 38 s (8 atoms, 256 k-points, spin-polarised, light settings) on 4 vCPUs (AMD EPYC), summing to 3.3 min.", "Our DFT code, r²SCAN relaxation (4 atoms, 486 k-points, 6 steps): 21 s on 4 vCPUs (AMD EPYC).", "Our DFT code, r²SCAN relaxation (4 atoms, 2,700 k-points, 6 steps): 17 s on 16 vCPUs (AMD EPYC).", "Our DFT code, r²SCAN single point with band energies (4 atoms, 576 k-points, bands at 270 k-points): 16 s on 4 vCPUs (AMD EPYC).", "Our DFT code, r²SCAN single point with density of states (4 atoms, 2,000 k-points): 28 s on 4 vCPUs (AMD EPYC).", "Our DFT code, r²SCAN+SOC single point with density of states (4 atoms, 2,000 k-points): 25 s on 16 vCPUs (AMD EPYC).", "Together these used 30 vCPU-minutes."]}}